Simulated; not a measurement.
{"formula": "Zr3Co2AuAl3", "space_group": "P-62m", "property": "electric field gradients and quadrupole couplings", "method": {"name": "r²SCAN", "program": "dft", "known_error": "These runs use the DFT code's usual PAW data, as the ground state did."}, "notes": ["The gradients are for atoms at rest. Vzz is the tensor's principal value of largest size. A coupling is the size of eQVzz/h, for the isotope's tabulated quadrupole moment Q (Stone, IAEA, INDC(NDS)-0833, 2021).", "Spin–orbit coupling is left out, which can move the gradients at and beside Au. In our tests it moved some heavy elements' by next to nothing, and Bi's in Bi₂Se₃ by over half.", "The gradients are those of the magnetic state, whose order, uneven filling of the orbitals or slight distortion can give a site a gradient or an asymmetry that the structure's symmetry forbids. Where it makes a site's atoms differ, the largest is given. An NQR line leaves out the hyperfine field of that order, which would split it.", "The remaining notes are on the crystal's structure and ground state.", "r²SCAN puts the magnetic metals Cr, Fe and Co too low in energy beside many of their compounds, so one that has been made can seem unstable, most of all where that element is among its competing phases.", "r²SCAN can give a metal moments that are too large, or that the real one lacks, and can choose the wrong order."], "caution": "Some of these results are doubtful; see the notes after them.", "values": {"sites": {"Zr": {"Vzz_1e21_V_per_m2": 5.66, "asymmetry": 0.42, "isotope": "91Zr", "quadrupole_coupling_size_MHz": 24.1, "highest_NQR_line_MHz": 6.99}, "Co": {"Vzz_1e21_V_per_m2": 8.13, "asymmetry": 0.0, "isotope": "59Co", "quadrupole_coupling_size_MHz": 82.6, "highest_NQR_line_MHz": 17.7}, "Au": {"Vzz_1e21_V_per_m2": 27.9, "asymmetry": 0.0, "Vzz_axis": "along c", "isotope": "197Au", "quadrupole_coupling_size_MHz": 369, "highest_NQR_line_MHz": 185}, "Al": {"Vzz_1e21_V_per_m2": 2.04, "asymmetry": 0.61, "isotope": "27Al", "quadrupole_coupling_size_MHz": 7.24, "highest_NQR_line_MHz": 2.04}}}, "structure": {"cell": {"a": 7.174, "c": 3.401}, "sites": [["Zr", "3f", 0.4048, 0, 0], ["Co", "2d", "1/3", "2/3", 0.5], ["Au", "1a", 0, 0, 0], ["Al", "3g", 0.7259, 0, 0.5]], "relaxed_in": "r²SCAN", "starting_structure": "a calculated one from the Open Quantum Materials Database"}, "ground_state": {"method": "r²SCAN", "program": "dft", "energy_above_hull_meV_per_atom": 25, "magnetic_order": "antiferromagnetic"}, "notes_on_the_results": {"notes": ["By Löwdin's projections in the DFT code, Au's d orbitals hold 9.49 electrons, and dxy + dx²−y² − (dxz + dyz)/2 − dz² is −0.03, with z along the axis of Vzz. These counts move charge from anions to cations, so they compare only between sites with like neighbours, and to about 0.03 electron. A positive imbalance makes Vzz more positive, but uneven p orbitals, which aren't counted, often outweigh it.", "The gradient at Au is less sure than the known error says. Those of linear gold(I) were 11 to 38% too small, and those of square-planar gold(III) up to 1.9 mm/s off, most of all where the measured one is near zero.", "At Zr, Co and Al, a coarser mesh of k-points may change the gradient by up to a quarter, or by 0.04 × 10²¹ V/m² where it is small."]}, "run_times": {"this_property": ["r²SCAN single point with electric field gradients (9 atoms, 3,456 k-points, spin-polarised): 2.4 min on 16 vCPUs (Intel Xeon).", "r²SCAN single point with electric field gradients on a coarser k-mesh as a check (9 atoms, 1,539 k-points, spin-polarised): 2.7 min on 4 vCPUs (Intel Xeon).", "r²SCAN single point (9 atoms, 735 k-points, spin-polarised): 29 s on 16 vCPUs (AMD EPYC).", "Together these used 57 vCPU-minutes."]}}